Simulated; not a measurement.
{"material": "amorphous Ta₄₃Hf₃₂Y₂₅ oxide", "family": "amorphous high-κ oxides", "design": {"base": "Ta", "second": "Hf", "second_percent": 32, "third": "Y", "third_percent": 25, "fourth": null, "fourth_percent": 0, "nitrogen": 0}, "nominal_atomic_percent": {"Hf": 10.36, "O": 67.64, "Ta": 13.92, "Y": 8.09}, "method": "One cell of this glass, which learned potentials quenched from the melt and DFT then relaxed. One cell's values scatter about the glass's. Springs kept the hot anions from pairing. So fast a quench leaves more disorder than a real glass has, and the composition may really crystallise or unmix. VASP then calculated the cells in r²SCAN+rVV10 at one k-point, without spin. A cell counts as relaxed if no force is over 0.15 eV/Å. A learned potential proposes how the ions follow a strain or a field, and directions in which it slides are pinned. That can leave one cell's modulus a fifth too high. The moduli are Voigt's averages, an upper bound. Neighbours are counted within 1.32 times the cation's usual distance to its three nearest anions, and their means are over the cations. The mean bond length averages each kind of bond's median. The formation energy is from the elements' crystals and molecules, whose runs had their own cutoff and k-meshes, with no correction. The electrons' responses are plain r²SCAN's. The spectrum is of independent electrons on a finer mesh, with the empty bands raised by HSE06's shift. Tauc's line is fitted where α is 30,000 to 200,000 per cm, and no gap is given where it ends well below the cells' lowest transitions. The index is at 633 nm, from ε∞ in a finite field, with that spectrum's dispersion.", "check_against_measurements": {"summary": "Against measurements on dense films and bulk glasses of oxides and oxynitrides, this method's mean error, and its root-mean-square error in a change, were: density 1% low and 5% (45 cases); Young's modulus 18% low and 21% (29 cases); index 1% high and 3% (34 cases); dielectric constant κ 3% low and 37% (76 cases); Tauc gap 13% low and 23% (31 cases, and 1 with no value). Over amorphous materials of all sorts, they were 1% high and 2% for 50 bond lengths, and 1% high and 13% for 53 coordination numbers. No formation energy or thermal conductivity was compared.", "properties": {"density": {"bar": "met", "least_change_taken_as_resolved": "12%"}, "Young's modulus": {"bar": "missed, with an error in a change of 21% (23% among films), against a bar of 11% and 64% for predicting no change", "least_change_taken_as_resolved": "26%"}, "refractive index": {"bar": "missed, with an error in a change of 4.1% among films, against a bar of 3.5% and 19% for predicting no change", "least_change_taken_as_resolved": "7%"}, "dielectric constant κ": {"bar": "missed, with an error in a change of 37% (45% among films), against a bar of 15% and 90% for predicting no change", "least_change_taken_as_resolved": "57%"}, "Tauc gap": {"bar": "missed, with an error in a change of 23%, against a bar of 9% and 39% for predicting no change", "least_change_taken_as_resolved": "26%"}, "mean bond length": {"bar": "missed, with an error in a change of 2.7% among films, against a bar of 2% and 22% for predicting no change", "least_change_taken_as_resolved": "4%"}, "mean coordination number": {"bar": "missed, with an error in a change of 13% (15% among films), against a bar of 10% and 69% for predicting no change", "least_change_taken_as_resolved": "17%"}}}, "atoms_in_the_cell": {"Hf": 10, "O": 67, "Ta": 14, "Y": 8}, "density_g_per_cm3": 8.13, "youngs_modulus_gpa": 108.226, "mean_coordination": 6.281, "mean_bond_length_angstrom": 2.124, "formation_energy_ev_per_atom": -3.451, "bulk_modulus_gpa": 108.032, "shear_modulus_gpa": 40.594, "failures": [], "structure_from_the_learned_potential": {"cubic_cell_side_angstrom": 10.79, "positions_angstrom": {"Hf": [[10.552, 8.926, 2.078], [5.821, 5.036, 0.615], [9.995, 2.151, 5.322], [1.303, 8.657, 9.938], [7.415, 7.701, 10.677], [7.69, 3.32, 2.928], [4.429, 6.96, 8.879], [8.845, 5.422, 5.677], [7.799, 2.793, 9.94], [0.69, 3.022, 9.492]], "O": [[10.356, 9.172, 4.219], [5.785, 3.157, 3.907], [5.486, 2.841, 7.14], [2.821, 2.655, 1.866], [5.203, 6.643, 4.23], [5.024, 2.106, 10.04], [6.058, 0.1, 8.311], [2.272, 7.365, 4.241], [0.195, 1.274, 8.613], [2.758, 7.168, 9.898], [0.555, 7.183, 8.555], [4.477, 0.013, 1.478], [8.966, 6.137, 7.704], [6.564, 9.565, 0.286], [4.437, 4.764, 2.091], [2.726, 2.891, 9.078], [3.111, 0.283, 7.784], [5.314, 0.153, 5.98], [9.272, 6.337, 10.557], [9.741, 6.963, 2.777], [3.699, 1.281, 3.855], [8.327, 9.583, 7.067], [7.566, 9.636, 3.898], [6.433, 4.206, 9.521], [5.31, 7.142, 0.116], [1.781, 10.081, 5.67], [6.572, 6.899, 8.888], [0.089, 5.973, 5.812], [5.567, 8.687, 2.506], [7.876, 0.963, 5.497], [7.224, 6.226, 1.395], [0.744, 4.964, 10.438], [8.364, 0.91, 10.675], [0.74, 7.424, 0.901], [8.454, 8.434, 9.106], [5.91, 8.438, 6.881], [2.788, 9.844, 10.65], [3.389, 7.796, 1.678], [4.746, 9.057, 9.354], [7.021, 1.107, 2.412], [1.07, 5.007, 2.196], [4.104, 4.92, 10.221], [0.878, 1.309, 3.953], [0.563, 4.437, 7.855], [0.281, 3.79, 4.532], [9.472, 3.709, 9.563], [8.918, 3.545, 6.21], [10.542, 9.599, 10.743], [10.238, 0.296, 6.181], [9.22, 2.256, 3.512], [3.084, 3.933, 4.688], [3.419, 8.212, 7.398], [6.972, 5.963, 6.351], [4.536, 5.217, 7.794], [9.399, 4.132, 1.759], [3.84, 9.528, 4.276], [0.917, 2.019, 0.348], [8.472, 8.672, 1.504], [0.74, 9.637, 8.134], [2.611, 5.739, 6.311], [1.231, 2.317, 6.434], [1.604, 9.862, 2.488], [6.966, 3.4, 1.06], [7.874, 5.079, 3.929], [9.678, 0.019, 2.155], [8.489, 7.742, 5.477], [7.997, 1.712, 8.229]], "Ta": [[2.194, 0.013, 3.947], [1.296, 0.494, 7.191], [4.629, 9.803, 7.529], [1.312, 4.462, 6.013], [10.284, 5.755, 8.995], [7.578, 7.7, 7.409], [10.288, 5.776, 1.463], [4.565, 3.502, 8.885], [8.904, 9.76, 5.224], [6.638, 1.292, 6.943], [3.956, 3.198, 3.264], [4.594, 9.125, 0.633], [7.999, 10.661, 1.418], [3.896, 7.806, 3.521]], "Y": [[0.41, 2.821, 2.366], [3.109, 1.259, 0.137], [7.362, 7.365, 3.315], [9.381, 10.472, 8.922], [2.584, 5.84, 0.826], [1.522, 7.716, 6.289], [5.596, 10.764, 3.698], [5.133, 5.016, 5.754]]}}, "structure_relaxed_by_dft": {"cubic_cell_side_angstrom": 10.761, "positions_angstrom": {"Hf": [[10.537, 8.897, 2.068], [5.797, 5.03, 0.606], [9.945, 2.14, 5.319], [1.298, 8.623, 9.89], [7.409, 7.682, 10.654], [7.666, 3.299, 2.916], [4.423, 6.937, 8.84], [8.839, 5.406, 5.65], [7.759, 2.785, 9.922], [0.683, 3.015, 9.476]], "O": [[10.365, 9.151, 4.217], [5.764, 3.175, 3.925], [5.481, 2.818, 7.119], [2.821, 2.647, 1.861], [5.203, 6.614, 4.224], [5.036, 2.116, 10.02], [6.024, 0.106, 8.291], [2.258, 7.332, 4.207], [0.191, 1.277, 8.602], [2.767, 7.161, 9.887], [0.571, 7.145, 8.523], [4.459, 0.003, 1.487], [8.944, 6.146, 7.665], [6.557, 9.548, 0.306], [4.418, 4.764, 2.091], [2.715, 2.904, 9.05], [3.104, 0.294, 7.787], [5.318, 0.131, 5.956], [9.245, 6.341, 10.527], [9.723, 6.931, 2.788], [3.695, 1.284, 3.858], [8.253, 9.582, 7.034], [7.567, 9.627, 3.846], [6.415, 4.21, 9.484], [5.305, 7.123, 0.132], [1.792, 10.059, 5.661], [6.558, 6.867, 8.879], [0.083, 5.978, 5.79], [5.551, 8.644, 2.504], [7.892, 0.963, 5.463], [7.225, 6.196, 1.387], [0.723, 4.959, 10.421], [8.361, 0.924, 10.664], [0.735, 7.4, 0.896], [8.438, 8.414, 9.073], [5.858, 8.38, 6.865], [2.785, 9.818, 10.599], [3.372, 7.781, 1.663], [4.764, 9.015, 9.328], [7.0, 1.129, 2.407], [1.06, 4.971, 2.192], [4.09, 4.925, 10.175], [0.863, 1.3, 3.976], [0.549, 4.42, 7.832], [0.241, 3.792, 4.529], [9.431, 3.712, 9.529], [8.865, 3.535, 6.215], [10.516, 9.572, 10.719], [10.214, 0.285, 6.191], [9.194, 2.239, 3.502], [3.045, 3.924, 4.693], [3.377, 8.207, 7.408], [6.969, 5.957, 6.325], [4.554, 5.199, 7.748], [9.357, 4.097, 1.741], [3.824, 9.496, 4.266], [0.917, 2.009, 0.356], [8.464, 8.642, 1.507], [0.727, 9.607, 8.113], [2.595, 5.744, 6.317], [1.238, 2.323, 6.429], [1.608, 9.855, 2.45], [6.937, 3.392, 1.053], [7.842, 5.063, 3.916], [9.67, 0.025, 2.151], [8.479, 7.735, 5.457], [7.988, 1.689, 8.215]], "Ta": [[2.193, 0.01, 3.932], [1.288, 0.499, 7.172], [4.603, 9.782, 7.501], [1.309, 4.456, 5.997], [10.243, 5.728, 8.965], [7.548, 7.681, 7.39], [10.249, 5.747, 1.455], [4.554, 3.506, 8.844], [8.887, 9.733, 5.199], [6.638, 1.276, 6.918], [3.934, 3.195, 3.268], [4.563, 9.084, 0.609], [7.978, 10.628, 1.425], [3.894, 7.771, 3.505]], "Y": [[0.4, 2.791, 2.366], [3.114, 1.254, 0.135], [7.344, 7.335, 3.297], [9.347, 10.454, 8.902], [2.569, 5.819, 0.831], [1.494, 7.71, 6.262], [5.574, 10.719, 3.665], [5.173, 4.973, 5.715]]}}, "run_times": ["melt and quench on the learned potential PET-MAD-S 1.6 (with VASP's single points, to correct its pressure), 6 runs (99 to 102 atoms): 6,989 to 10,117 s each on 4 vCPUs (AMD EPYC).", "r²SCAN+rVV10 relaxation in VASP, 6 runs (99 to 102 atoms): 464 to 1,218 s each on 16 vCPUs (AMD EPYC).", "r²SCAN response to a field in VASP, 4 runs (99 to 102 atoms): 981 to 2,486 s each on 16 vCPUs (AMD EPYC, Intel Xeon).", "r²SCAN+rVV10 force constants in VASP, 4 runs (99 to 102 atoms): 597 to 1,178 s each on 16 vCPUs (AMD EPYC, Intel Xeon).", "r²SCAN+rVV10 elastic constants in VASP, 6 runs (99 to 102 atoms): 809 to 1,599 s each on 16 vCPUs (AMD EPYC, Intel Xeon).", "HSE06 levels in VASP, 4 runs (99 to 102 atoms): 233 to 388 s each on 16 vCPUs (AMD EPYC, Intel Xeon).", "r²SCAN optical spectrum in VASP, 4 runs (99 to 102 atoms): 567 to 1,262 s each on 16 vCPUs (AMD EPYC, Intel Xeon)."]}